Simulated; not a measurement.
{"property": "migration barrier, by several methods", "host": "Ga2O3", "host_structure": "β-phase", "defect": "interstitial Mn", "charge": 2, "unpaired_electrons": 5, "definition": "The highest point of the lowest path that was found on which the guest can travel without end in at least one direction, counted from the defect's lowest form (a form is a relaxed local minimum), at a fixed charge and spin. As for diffusion in equilibrium, the path needn't pass through that form, though a guest that starts there has to get out of it first. The guest may take a host atom's site while that atom stays beside it (within 3.3 Å for the lowest form, unless the path has a lower one, and about 4.5 Å on the way, or 0.3 Å more in the larger cell). It leaves out the energy to form the defect, and any trapping at others. That path is r²SCAN's, for travel along [0 1 0]. A rough first look in r²SCAN tried the charges +3, +2, +1 and 0. This one was taken as the lowest of those over part of the gap. It needn't be the stable one at a given Fermi level.", "in_every_method": "The structures are r²SCAN's, in fixed supercells on the host's r²SCAN lattice, and the other methods' values are at those. A method shares the doubts of those that it builds on. There is no zero-point, thermal or spin–orbit term, and the two functionals have no added dispersion term. The number of unpaired electrons is held. A charged cell has a uniform background, and no correction, which would nearly cancel in a barrier.", "check_against_measurements": "The only measured barriers of interstitials in oxides were of H, Li and He in TiO₂, SnO₂ and In₂O₃. The methods agreed far better with each other than with those. The search can miss a lower form or path, which no later method would mend, and a measured barrier can include trapping or be along a harder direction.", "methods": [{"method": "r²SCAN", "program": "dft", "how": "Plane-wave PAW DFT, on the host's r²SCAN lattice, with the supercell fixed and all atoms free. Forms were relaxed from many starts and joined by climbing-image elastic bands, in r²SCAN at 420 eV, in 90 sites with one mean-value k-point. The search then went on from its low forms and hops in 240 sites with one mean-value k-point. In all it took 169 relaxations and 124 bands in r²SCAN. r²SCAN's barrier is from single points on the deciding structures, at 520 eV with 2×2×2 k-points. Those runs were made earlier, and aren't among the times below.", "known_error": "It missed 5 measured barriers in oxides by 0.42 eV on average (at worst 1.16 too low).", "barrier_eV": 0.61}, {"method": "HSE06", "program": "dft", "how": "r²SCAN's value, plus the change from r²SCAN to HSE06 in self-consistent single points, in 90 sites at 520 eV with one mean-value k-point.", "known_error": "It missed 5 measured barriers in oxides by 0.44 eV on average (at worst 1.17 too low).", "barrier_eV": 0.7}, {"method": "RPA+ on r²SCAN's orbitals", "program": "dft", "how": "r²SCAN's value, plus the change from r²SCAN to exact exchange with random-phase correlation and a local short-range correction, evaluated once on r²SCAN's orbitals. That is for the whole cell of 90 sites at 500 eV, without the cores' correlation, at the one k-point (½, ½, 0).", "known_error": "It missed 5 measured barriers in oxides by 0.47 eV on average (at worst 1.16 too low). Another k-point moved its change by up to 0.24 eV in a test with a small gap, and by 0.03 or less in four others.", "barrier_eV": 0.63, "each_run_with_its_scf": ["32.6 minutes on 32 vCPUs, with 29 GiB", "31.1 minutes on 32 vCPUs, with 28 GiB"]}, {"method": "RPA+ on HSE06's orbitals", "program": "dft", "how": "HSE06's value, plus the change from HSE06 to exact exchange with random-phase correlation and a local short-range correction, evaluated once on HSE06's orbitals. That is for the whole cell of 90 sites at 500 eV, without the cores' correlation, at the one k-point (½, ½, 0).", "known_error": "It missed 5 measured barriers in oxides by 0.47 eV on average (at worst 1.16 too low). Other k-points moved its change by up to 0.05 eV in five hops in Si and Ge.", "barrier_eV": 0.66, "each_run_with_its_scf": ["44.0 minutes on 60 vCPUs, with 42 GiB", "55.9 minutes on 60 vCPUs, with 42 GiB"]}, {"method": "CCSD(T) embedded in RPA+", "program": "dft", "how": "The value in RPA+ on HSE06's orbitals, plus the change when coupled cluster with singles, doubles and perturbative triples replaces it for a region around the defect, in the same cell and at the same k-point. It keeps about 8 to 11 virtual natural orbitals for each occupied one, with an MP2 correction for more. The rest of the crystal stays in RPA+.", "known_error": "It missed 5 measured barriers in oxides by 0.46 eV on average (at worst 1.13 too low). A larger region or more virtual orbitals moved it by up to 0.03 eV in five simple closed-shell hops.", "why_null": "It wasn't run, since a region of whole shells, with all the nearest neighbours of the atoms that change, would have over about 33 occupied orbitals, the limit that was set for these machines' memory.", "barrier_eV": null}], "structures": {"about": "r²SCAN's places in the smaller cell, in Å, of the atoms near the change, at the minimum and then at the saddle, where like atoms are paired by nearness. The saddle needn't lie beside the minimum, so the arrows needn't show a single hop, and an atom's periodic image may be nearer to the guest than the place that is shown.", "unit_cell_ang": [[12.255, 0.0, 0.0], [0.0, 3.039, 0.0], [-1.386, 0.0, 5.64]], "supercell_ang": [[0.0, -9.117, 0.0], [7.513, -4.558, -5.64], [10.869, 0.0, 5.64]], "atoms": ["Mn 0.00 0.00 0.00 → -0.14 -0.80 -0.60", "Ga 2.63 0.00 -0.22 → 1.87 0.08 0.66", "O 2.55 1.53 0.77 → 2.61 1.68 0.77", "O 2.55 -1.52 0.77 → 2.61 -1.55 0.76", "O -1.40 -1.47 -0.12 → -1.75 -1.62 -0.18", "O 1.23 0.00 -1.45 → 1.37 0.09 -1.25", "O -0.05 0.00 1.91 → 0.22 -0.10 1.59", "O 4.57 0.00 -0.15 → 4.75 0.03 -0.10", "O -1.40 1.48 -0.12 → -1.39 1.38 -0.12", "O 3.31 1.44 -2.08 → 3.34 1.57 -2.18", "O 3.31 -1.44 -2.08 → 3.38 -1.50 -2.19", "O 1.09 -3.00 -1.35 → 1.03 -2.89 -1.30", "Ga -2.04 0.00 1.47 → -1.94 0.03 1.20", "Ga 4.49 0.00 -2.04 → 4.32 0.05 -1.87", "Ga -1.89 -1.53 -1.93 → -2.12 -1.59 -2.10", "O -0.50 -1.50 -3.17 → -0.54 -1.47 -3.10", "Ga 1.41 -1.56 -2.64 → 1.55 -1.53 -2.63", "Ga 4.45 1.60 1.18 → 4.51 1.59 1.04", "Ga 4.45 -1.59 1.18 → 4.49 -1.52 1.06", "O 4.25 0.00 2.46 → 4.22 0.00 2.45", "Ga 1.52 -3.01 0.44 → 1.56 -3.03 0.47", "Ga 1.52 3.02 0.44 → 1.49 3.09 0.43", "Ga -1.89 1.53 -1.93 → -1.88 1.50 -1.91", "Ga 1.41 1.57 -2.64 → 1.44 1.59 -2.52", "O 1.89 1.53 3.49 → 1.93 1.51 3.45", "O 0.17 -2.99 1.72 → 0.14 -3.01 1.68", "O 1.89 -1.52 3.49 → 1.93 -1.52 3.46"]}, "run_times": ["r²SCAN single point, in the DFT code, 2 runs (91 atoms): 15 to 20 s each on 16 vCPUs (AMD EPYC).", "HSE06 single point, in the DFT code, 2 runs (91 atoms): 76 to 94 s each on 16 vCPUs (AMD EPYC).", "RPA+ single point on r²SCAN's orbitals, in the DFT code, 2 runs (91 atoms): 1,866 to 1,958 s each on 32 vCPUs (AMD EPYC).", "RPA+ single point on HSE06's orbitals, in the DFT code, 2 runs (91 atoms): 2,644 to 3,353 s each on 60 vCPUs (Intel Xeon)."]}